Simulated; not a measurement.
{"reaction": "ZnH(iBu) → ZnH2 + Me2C=CH2", "what": "β-Hydride elimination from iBu in hydrido(isobutyl)zinc, in the gas", "ligands": {"iBu": "isobutyl"}, "about": "Each species is calculated as one uncharged molecule in vacuum, in its lowest form found, whatever its form in a real solid, liquid or vapour. Molecules are chosen to fill series, and some have never been made.", "series": ["β-Hydride elimination from iBu in MH(iBu), in the gas", "β-Hydride elimination from X in ZnHX, in the gas", "β-Hydride elimination from iBu in Zn(iBu)Z, in the gas"], "method": {"program": "The DFT code, in Gaussian basis sets, with all electrons and scalar relativity (X2C).", "structures": "Shapes, conformers and spins were searched with the learned potential OrbMol-v2. The lowest few of each spin were then relaxed in PBE0-D3(BJ), which also gave the harmonic vibrations. That used x2c-TZVPPall on C and H, and the energies' basis on other atoms.", "energies": "Single points on those structures, each with a search for lower electronic states, in x2c-TZVPPall (quadruple zeta from K on) with added diffuse functions, and with no counterpoise correction. Open shells are unrestricted, and so is a singlet where that lowers it. Each species has the spin that is lowest in ωB97M-V, which is the main method. ωB97M(2) is a double hybrid.", "CCSD(T)": "On restricted Hartree–Fock orbitals, in x2c-TZVPPall, plus MP2's change on going to x2c-QZVPPall with added diffuse functions. Hf to Hg instead have cc-pwCVTZ-PP and cc-pwCVQZ-PP, with core potentials. The valence is correlated, with any shells just under it, and the rest is frozen. It isn't extrapolated to a complete basis.", "thermal_terms": "An ideal gas at 1 bar, of rigid rotors with PBE0-D3(BJ)'s unscaled harmonic vibrations. The entropy of modes under about 100 cm⁻¹ is damped by Grimme's formula. Only one conformer counts, so entropies and free energies of floppy molecules are rough. All the methods share these terms, and the spin–orbit shift.", "charges_and_bond_orders": "Intrinsic charges and spin populations come from the DFT code's own form of intrinsic atomic orbitals, and bond orders are Wiberg–Mayer indices in similar orbitals.", "spin_orbit_coupling": "Only degenerate radicals' first-order lowering is counted, from their PBE0 orbitals, or for a free atom from the DFT code's built-in PBE atom."}, "check_against_measurements": "This kind of step is unchecked, as the check had no such case. On 16 measured enthalpies of reductive elimination (of H2, CH4, SiH4 or a halogen, mostly from groups 13 and 14), ωB97M-V is off by a mean of 11 kJ/mol (3.7%), and passes the marks that were set beforehand.", "check_of_the_search": "Of 139 random reactions that were searched again, with 2.5 times the effort and other random starts, 0 of 263 species and 2 of 32 saddles came out over 4 kJ/mol lower. The largest fall in a barrier was 41 kJ/mol (13%). The reaction enthalpies moved by a mean of 0.1 kJ/mol (0.04%). That leaves out 1 whose repeat hadn't ended.", "products_less_reactants": {"enthalpy_at_298_K_kJ_per_mol": {"ωB97M-V": 86.8, "PBE0-D3(BJ)": 97.5, "r²SCAN-D4": 90.9, "ωB97M(2)": 93.7, "CCSD(T)": 100.8}, "agreement": "The 5 values agree on its sign. They span 14 kJ/mol, or 16% of ωB97M-V's.", "its_parts_kJ_per_mol": {"ωB97M-V electronic energy": 102.3, "spin–orbit shift": 0.0, "PBE0-D3(BJ) zero-point energy": -19.3, "heating to 298 K": 3.8}, "PBE0-D3(BJ)_entropy_at_298_K_J_per_mol_K": 139, "ωB97M-V_Gibbs_energy_at_1_bar_kJ_per_mol": {"298 K": 45, "500 K": 16, "700 K": -13}, "D3(BJ)_dispersion's_part_of_PBE0's_value_kJ_per_mol": 9.2}, "barrier": {"path": "One step, in the reactant's spin, in which a hydrogen moves from the ligand's β carbon to the centre, through a four-membered ring. No other mechanism was searched, and one may be faster.", "search": "It's the lowest found in 16 tries with the learned potential OrbMol-v2, refined in PBE0-D3(BJ). Only the potential's own saddle, which lies close by, was followed downhill to both sides.", "check_against_measurements": "This reaction counts as unchecked, as the check had too few cases like it. A check on 9 measured activation energies (of β-hydride elimination from alkyls of B, Al and Ga, and of the decay of SiH4, Si2H6 and GeH4) missed its marks, as only 5 gave a saddle in PBE0. With ωB97M-V added for such saddles, 9 of the same cases give one, and ωB97M-V is off by a mean of 10 kJ/mol (6.3%), and most on Si2H6, whose saddle lies under its products. Its changes between like molecules are 83% off, and too few are clear for a verdict.", "from_the_separate_reactants_to_the_saddle_without_tunnelling": {"enthalpy_at_298_K_kJ_per_mol": {"ωB97M-V": 168.4, "PBE0-D3(BJ)": 164.3, "r²SCAN-D4": 149.2, "ωB97M(2)": 169.4, "CCSD(T)": 166.9}, "agreement": "The 5 values agree on its sign. They span 20 kJ/mol, or 12% of ωB97M-V's.", "its_parts_kJ_per_mol": {"ωB97M-V electronic energy": 184.2, "spin–orbit shift": 0.0, "PBE0-D3(BJ) zero-point energy": -15.0, "heating to 298 K": -0.7}, "PBE0-D3(BJ)_entropy_at_298_K_J_per_mol_K": -8, "ωB97M-V_Gibbs_energy_at_1_bar_kJ_per_mol": {"298 K": 171, "500 K": 171, "700 K": 172}, "D3(BJ)_dispersion's_part_of_PBE0's_value_kJ_per_mol": -0.7}, "saddle_in_PBE0-D3(BJ)": {"imaginary_wavenumber_cm⁻¹": 791, "breaking": [{"bond": "C–H", "length_Å": 1.68, "order": 0.39}, {"bond": "Zn–C", "length_Å": 2.077, "order": 0.2}], "forming": [{"bond": "Zn–H", "length_Å": 1.658, "order": 0.17}], "moving_hydrogen's_intrinsic_charge_e": -0.42, "centre's_intrinsic_charge_e": 1.25, "atoms_Å": "Zn 0.000 0.000 0.000; H 0.649 -0.497 -1.274; C -0.351 0.263 3.137; C -0.937 0.769 1.848; C -2.438 0.865 1.825; C -0.197 1.740 1.117; H 0.723 0.098 3.055; H -0.511 1.033 3.900; H -0.826 -0.661 3.465; H -0.932 -0.757 1.144; H -2.811 1.116 0.832; H -2.731 1.673 2.504; H -2.910 -0.060 2.154; H 0.774 2.042 1.491; H -0.740 2.479 0.539"}}, "rates": {"method": "Transition-state theory for this one path, with no tunnelling or recrossing. It's capped where the step or its reverse would outrun the collisions of hard spheres 5 Å across. It's the forward rate alone, in the high-pressure limit, so a small molecule at a reactor's pressure can be far slower, and a surface far faster. The rates aren't checked against measurements, and an error of 10 kJ/mol changes one 8-fold at 300 °C. The methods share their entropies, whose error can be tenfold too, and isn't in the spread.", "200 °C": {"log10_of_the_rate_per_s": {"ωB97M-V": -5.9, "PBE0-D3(BJ)": -5.5, "r²SCAN-D4": -3.8, "ωB97M(2)": -6.0, "CCSD(T)": -5.8}, "spread_across_methods_in_powers_of_ten": 2.2, "in_ωB97M-V": {"set_by": "the saddle", "ΔH_kJ_per_mol": 169, "log10_of_the_prefactor_of_exp(−ΔH/RT)_per_s": 12.7}}, "300 °C": {"log10_of_the_rate_per_s": {"ωB97M-V": -2.6, "PBE0-D3(BJ)": -2.2, "r²SCAN-D4": -0.8, "ωB97M(2)": -2.6, "CCSD(T)": -2.4}, "spread_across_methods_in_powers_of_ten": 1.8, "in_ωB97M-V": {"set_by": "the saddle", "ΔH_kJ_per_mol": 169, "log10_of_the_prefactor_of_exp(−ΔH/RT)_per_s": 12.8}}, "400 °C": {"log10_of_the_rate_per_s": {"ωB97M-V": -0.2, "PBE0-D3(BJ)": 0.2, "r²SCAN-D4": 1.3, "ωB97M(2)": -0.2, "CCSD(T)": 0.0}, "spread_across_methods_in_powers_of_ten": 1.6, "in_ωB97M-V": {"set_by": "the saddle", "ΔH_kJ_per_mol": 169, "log10_of_the_prefactor_of_exp(−ΔH/RT)_per_s": 12.9}}}, "species": [{"species": "ZnH(iBu)", "name": "hydrido(isobutyl)zinc", "formula": "C4H10Zn", "spin": "singlet", "starts_relaxed": {"by the learned potential": 32, "by DFT, until clearly higher": 2}, "in_PBE0-D3(BJ)": {"bonds_to_the_centre": [{"ligand": "H", "count": 1, "distances_Å": {"Zn–H": 1.53}, "bond_order": 0.54, "relaxed_force_constant_N_per_m": 216, "ligand's_intrinsic_charge_e": -0.52}, {"ligand": "iBu", "count": 1, "distances_Å": {"Zn–C": 1.944}, "bond_order": 0.5, "relaxed_force_constant_N_per_m": 214, "ligand's_intrinsic_charge_e": -0.56}], "angles_degrees": {"C–Zn–H": [179]}, "centre's_charge_e": {"intrinsic": 1.08, "Bader": 0.76}, "dipole_moment_D": 0.91, "highest_filled_level_eV": -7.07, "orbital_gap_eV": 6.64, "zero_point_energy_kJ_per_mol": 333.8, "entropy_at_298_K_J_per_mol_K": 351, "strongest_harmonic_infrared_bands_[cm⁻¹,km/mol]": [[437, 63], [1922, 265], [3020, 57], [3092, 96], [3116, 58]], "atoms_Å": "Zn 0.000 0.000 0.000; H -1.075 -1.071 0.194; C -0.128 3.143 -1.132; C 0.925 2.782 -0.096; C 0.408 3.050 1.310; C 1.391 1.335 -0.253; H -1.035 2.544 -0.988; H 0.232 2.958 -2.147; H -0.417 4.194 -1.063; H 1.786 3.444 -0.259; H -0.486 2.449 1.515; H 0.134 4.099 1.444; H 1.156 2.797 2.064; H 2.197 1.121 0.458; H 1.823 1.187 -1.250"}}, {"species": "ZnH2", "name": "zinc dihydride", "formula": "H2Zn", "spin": "singlet", "starts_relaxed": {"by the learned potential": 8, "by DFT, until clearly higher": 3}, "in_PBE0-D3(BJ)": {"bonds_to_the_centre": [{"ligand": "H", "count": 2, "distances_Å": {"Zn–H": 1.527}, "bond_order": 0.51, "relaxed_force_constant_N_per_m": 222, "ligand's_intrinsic_charge_e": -0.51}], "angles_degrees": {"H–Zn–H": [180]}, "centre's_charge_e": {"intrinsic": 1.02, "Bader": 0.73}, "dipole_moment_D": 0.0, "highest_filled_level_eV": -8.05, "orbital_gap_eV": 7.32, "zero_point_energy_kJ_per_mol": 31.2, "entropy_at_298_K_J_per_mol_K": 201, "strongest_harmonic_infrared_bands_[cm⁻¹,km/mol]": [[662, 300], [1944, 315]], "atoms_Å": "Zn 0.000 0.000 0.000; H 1.428 -0.131 0.524; H -1.428 0.131 -0.524"}}, {"species": "Me2C=CH2", "name": "isobutene", "formula": "C4H8", "smiles": "C=C(C)C", "spin": "singlet"}], "run_times": ["search over shapes, conformers and spins, with the learned potential OrbMol-v2, 3 runs (3 to 15 atoms): 14 to 51 s each on 4 vCPUs (AMD EPYC, Intel Xeon).", "PBE0-D3(BJ) relaxations and vibrations, in the DFT code, 3 runs (3 to 15 atoms): 16 to 252 s each on 4 vCPUs (AMD EPYC).", "single points in four functionals, with PBE0's charges and bond orders, in the DFT code, 4 runs (3 to 15 atoms): 10 to 158 s each on 4 vCPUs (AMD EPYC).", "CCSD(T) in a triple-zeta basis, and MP2 in a quadruple-zeta one, in the DFT code, 2 runs (15 atoms): 104 to 121 s each on 16 vCPUs (AMD EPYC, Intel Xeon).", "CCSD(T) in a triple-zeta basis, and MP2 in a quadruple-zeta one, in the DFT code (3 atoms): 8 s on 4 vCPUs (AMD EPYC).", "CCSD(T) in a triple-zeta basis, and MP2 in a quadruple-zeta one, in the DFT code (12 atoms): 16 s on 8 vCPUs (AMD EPYC).", "search for the saddle point, with the learned potential OrbMol-v2 (15 atoms): 138 s on 4 vCPUs (AMD EPYC).", "PBE0-D3(BJ) saddle search and vibrations, in the DFT code (15 atoms): 110 s on 4 vCPUs (AMD EPYC)."]}